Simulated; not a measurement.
{"step": "iPr-amd* → CH3CH(CH3)NC(CH3)NC(CH3)CH3* + H*", "abbreviations": {"iPr-amd": "N,N'-diisopropylacetamidinate, C8H17N2"}, "face": "NiAl(100)", "about": "Part of a network of reactions for the thermal atomic layer deposition of NiAl on itself. The slab was cut from the crystal at rev-vdW-DF2's lattice (a = 2.881 Å), and is 8.6 Å thick, with its lowest 57% of atoms held and Al outermost. In rev-vdW-DF2 its surface energy is 26% above that of the lowest face that was tried, (110), at chemical potentials midway between those of the film's equilibria with its two neighbouring solids. In rev-vdW-DF2's tests of this slab with Cl, CO and an adatom, a finer k-mesh than the energies' moved an energy of adsorption by up to 0.02 eV (1.4%), a wider cell (where the site was the same) by 0.007 eV (0.4%), and more held layers by 0.03 eV (1.9%), where the percentages are of those energies' mean size.", "method": "Plane-wave PAW DFT in our DFT code. rev-vdW-DF2 made the structures and vibrations, from starts that learned potentials proposed, and r²SCAN+rVV10, optB88-vdW and RPBE are single points on those structures. optB88-vdW is close kin to rev-vdW-DF2, so their agreement shows little, and RPBE has no dispersion, so it binds large fragments too weakly. A star marks what is adsorbed. Each fragment is alone in its cell on a clean face, where a film that grows is crowded and rough. Energies are electronic, with no zero-point energy unless they say so. The slab is Al72Ni54, with its lowest 72 atoms held, in a cell of 1.49 nm² by 27.5 Å, with a dipole correction. Its k-mesh is 2×2 shifted for structures and 3×3 shifted for energies, which are extrapolated from a Gaussian smearing of 0.2 eV. Each energy had a search for lower electronic states. rev-vdW-DF2's also tested for a magnet, and the other methods have spin only where it found one. Wavenumbers are with the slab held still, so by the reduced mass the stretch of a bond to one of its atoms is too low, by up to about half where that atom is much the lighter. Reactants and products are each at their lowest found, and apart, from runs that aren't among those timed here. Atoms count as bonded within 1.22 times the sum of their covalent radii plus 0.1 Å, and hollows of different stacking aren't told apart.", "search": "The learned potential PET-MAD began 18 scans and 40 guesses with the bonds half made, and refined the lowest, which it also tried at 24 other places. Another learned potential climbed from 32 copies of the lowest tops. DFT tried 2 of the lowest paths, and a lower one may exist. Moves between sites and conformers are taken to be faster than the step. One calculator jumped between all these structures, which is the likely cause of any warning on its trajectory's energy.", "known_errors": ["Against 15 barriers of small molecules on Ru, Rh, Ir and NiAl, derived from measurements (three are those of functionals that match molecular beams, one of them RPBE), the mean absolute error was 0.41 eV (46% of the mean size) in rev-vdW-DF2, 0.50 (55%) in r²SCAN+rVV10, 0.35 (39%) in optB88-vdW and 0.16 (18%) in RPBE. On average rev-vdW-DF2 put the 7 from the gas 0.56 eV (77%) too low, the 5 splittings on the surface 0.29 eV (31%) too low and the 3 recombinations 0.28 eV (22%) too high. In rev-vdW-DF2, 29 differences between them of over 0.2 eV (0.87 on average) were 58% off, and 86% had the right sign. So rev-vdW-DF2 missed our pass mark (0.2 eV and 25%, with differences under 50% off and 85% right in sign). RPBE met it. Trends between faces are barely tested. No measured case had a halogen, a precursor or a large ligand, or was on Mo or a silicide.", "A random 162 steps were searched again on PET-MAD alone, about three times as hard and from another seed. In rev-vdW-DF2 its top was over 0.1 eV lower (about 14% of a typical barrier) in 24, and that much higher in 11. Only 10 of the lower ones were converged saddles that lead to the products, and those were at most 0.5 eV lower.", "As a test of the program alone, VASP made r²SCAN+rVV10 single points on the same structures for 1099 steps of smaller fragments without spin. Its barriers differed from our DFT code's by a mean 0.004 eV (0.6% of their mean size), and by at most 0.03."], "outcome": "The top is a saddle that was converged on DFT's forces, with a negative curvature along its mode. DFT relaxations from its two sides gave the structures before and after it. Those could stop at 0.05 eV/Å, so either may be a shelf and no true minimum.", "top_above_the_reactants_eV": {"rev-vdW-DF2": 0.63, "r²SCAN+rVV10": 0.64, "optB88-vdW": 0.63, "RPBE": 1.07, "range": "0.44 eV, 59% of their mean size (0.01 eV without RPBE)"}, "reaction_energy_eV": {"rev-vdW-DF2": -0.14, "r²SCAN+rVV10": -0.12, "optB88-vdW": -0.2, "RPBE": 0.02, "range": "0.22 eV, 183% of their mean size (0.08 eV without RPBE)", "signs": "too near zero to tell"}, "rates": {"about": "By transition-state theory, at kT/h over the highest in free energy of the top and the two sides, with no tunnelling, diffusion or count of equivalent paths. Where two fragments meet, a constant is per site, and is to be multiplied by both coverages. The adsorbate's atoms vibrate harmonically on a rigid slab, with imaginary modes and those under 50 cm⁻¹ raised to that, which understates the entropy of what is loosely bound.", "°C": [200, 300, 400], "forward": {"rev-vdW-DF2_zero_point_change_to_the_top_eV": -0.21, "rev-vdW-DF2_prefactor_over_the_top_at_300_°C_per_s": "2.5e+11", "log10_rate_constant_per_s": {"rev-vdW-DF2": [6.8, 7.6, 8.2], "r²SCAN+rVV10": [6.7, 7.6, 8.2], "optB88-vdW": [6.8, 7.7, 8.3], "RPBE": [2.1, 3.8, 5.0], "range": [4.7, 3.9, 3.3], "range_without_RPBE": [0.1, 0.1, 0.1]}}, "backward": {"rev-vdW-DF2_zero_point_change_to_the_top_eV": -0.03, "rev-vdW-DF2_prefactor_over_the_top_at_300_°C_per_s": "7.2e+11", "log10_rate_constant_per_s": {"rev-vdW-DF2": [3.9, 5.3, 6.3], "r²SCAN+rVV10": [4.0, 5.4, 6.4], "optB88-vdW": [3.3, 4.8, 5.8], "RPBE": [1.0, 2.9, 4.2], "range": [3.0, 2.5, 2.2], "range_without_RPBE": [0.7, 0.6, 0.6]}}}, "in_rev-vdW-DF2": {"apart": {"iPr-amd*": "N to 1 Al (×2)", "CH3CH(CH3)NC(CH3)NC(CH3)CH3*": "C to 1 Al; N to 1 Al (×2)", "H*": "H to 1 Al"}, "along_the_path": {"before": {"eV_against_the_top_on_the_structures_mesh": -0.29, "parting_C18–H19_Å": 1.11, "bonded": "C to 1 Al; N to 2 Al; N to 1 Al"}, "top": {"eV_against_the_top_on_the_structures_mesh": 0.0, "parting_C18–H19_Å": 1.61, "bonded": "C to 1 Al; N to 2 Al; N to 1 Al; H to 1 Al"}, "after": {"eV_against_the_top_on_the_structures_mesh": -0.3, "parting_C18–H19_Å": 2.81, "bonded": "C to 1 Al; N to 2 Al; N to 1 Al; H to 1 Al"}}, "at_the_top": {"bonds_to_the_slab_Å": {"C5–Al(s)": [2.11], "N6–Al(s)": [2.0, 2.09], "N17–Al(s)": [1.96], "H19–Al(s)": [1.73]}, "own_bonds_Å": {"C1–C5": 1.53, "C5–N6": 1.54, "N6–C7": 1.51, "C7–C9": 1.53, "C7–C13": 1.53, "C5–N17": 1.49, "N17–C18": 1.36, "C18–C20": 1.51, "C18–C24": 1.51}, "bader_charge_e": -2.46, "bader_charges_e": {"C1": 0.02, "C5": -0.01, "N6": -1.44, "C7": 0.29, "C9": 0.01, "C13": 0.02, "N17": -1.32, "C18": 0.49, "C20": 0.03, "C24": 0.03}, "work_function_eV": {"clean": 4.24, "with_it": 3.52}, "largest_move_of_a_slab_atom_Å": 0.24, "wavenumbers_cm-1": "601i 75 83 98 110 137 148 189 192 207 212 216 251 257 278 285 334 344 357 399 416 427 460 541 598 655 658 735 752 793 809 864 898 914 919 928 973 1015 1021 1038 1077 1086 1105 1123 1150 1211 1270 1293 1340 1349 1352 1358 1364 1371 1394 1402 1411 1419 1421 1434 1435 1445 1452 1459 1471 2799 2901 2921 2923 2934 2946 2953 2985 2991 2994 3003 3008 3012 3019 3031 3033", "structure_Å": "C1 0.00 0.00 2.86; H2 0.15 0.45 3.85; H3 -1.08 -0.09 2.68; H4 0.39 -1.02 2.89; C5 0.61 0.80 1.71; N6 -0.20 2.08 1.46; C7 -0.63 2.93 2.64; H8 -0.99 3.86 2.15; C9 -1.84 2.42 3.43; H10 -1.59 1.66 4.18; H11 -2.30 3.27 3.96; H12 -2.61 2.01 2.76; C13 0.53 3.34 3.54; H14 0.93 2.48 4.11; H15 0.18 4.09 4.27; H16 1.36 3.77 2.96; N17 2.04 1.20 1.81; C18 3.02 0.69 2.60; H19 4.01 -0.16 1.66; C20 4.07 1.70 3.03; H21 3.69 2.22 3.92; H22 5.03 1.22 3.27; H23 4.24 2.47 2.26; C24 2.84 -0.44 3.59; H25 2.39 -1.32 3.13; H26 3.83 -0.72 3.97; H27 2.23 -0.12 4.45; Al(s) 0.55 -0.38 -0.03; Al(s) -1.46 1.60 -0.01; Al(s) 0.48 3.41 0.00; Al(s) 2.57 1.60 -0.03; Al(s) 4.58 -0.48 0.06"}}, "notes": ["Whatever has over nine atoms other than H is in a wider cell than the rest. Each energy is taken against its own cell's clean slab."], "run_times": ["a search for a fragment's poses with the learned potential PET-MAD (153 atoms): 2,016 s on 16 vCPUs (Intel Xeon).", "a search for a step's saddles with the learned potential PET-MAD (153 atoms): 1,765 s on 16 vCPUs (Intel Xeon).", "rev-vdW-DF2 search for a saddle and its ends in our DFT code, with the learned potential PET-MAD choosing the steps (153 atoms): 1,417 s on 16 vCPUs (Intel Xeon).", "rev-vdW-DF2 relaxation of a slab in our DFT code (126 atoms): 69 s on 16 vCPUs (Intel Xeon).", "rev-vdW-DF2 single point on a slab in our DFT code, with a search for lower electronic states, 3 runs (126 to 153 atoms): 41 to 1,378 s each on 16 vCPUs (AMD EPYC, Intel Xeon).", "r²SCAN+rVV10 single point on a slab in our DFT code, with a search for lower electronic states, 2 runs (126 to 153 atoms): 311 to 427 s each on 16 vCPUs (Intel Xeon).", "optB88-vdW single point on a slab in our DFT code, with a search for lower electronic states, 2 runs (126 to 153 atoms): 127 to 259 s each on 16 vCPUs (AMD EPYC, Intel Xeon).", "RPBE single point on a slab in our DFT code, with a search for lower electronic states, 2 runs (126 to 153 atoms): 136 to 196 s each on 16 vCPUs (Intel Xeon).", "searches for saddles and their ends with a learned potential, and not DFT (153 atoms): 24 s on one shared H100.", "rev-vdW-DF2 force constants of an adsorbate by finite differences in our DFT code, 5 runs (153 atoms): 959 to 2,376 s each on 16 vCPUs (AMD EPYC, Intel Xeon)."]}